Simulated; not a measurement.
{"formula": "Bi8Te9", "space_group": "R-3m", "property": "vacancy", "of": {"defect": "Te vacancy", "site": ["Te", "6c", 0, 0, 0.0632], "charge": 0}, "method": {"name": "r²SCAN+rVV10 supercell, relaxed in a fixed cell", "program": "dft", "known_error": "In 25 pure metals the vacancy's energy was 0.3 eV from the measured one on average and up to 1.1 eV off; no alloy or metallic compound was checked, and of magnetic compounds only two oxides, whose O vacancies were 0.3 and 0.9 eV too high."}, "notes": ["It is in a supercell of 136 atoms that repeats every 11.7 Å.", "In the compound the chemical potential of Te is at most its element's, and wherever it is lower, the vacancy costs less by as much.", "An element's sites are numbered in the order in which the structure lists them.", "The values leave out spin–orbit coupling."], "caution": "The crystal's structure or ground state is in some doubt; see the notes after the results.", "values": {"formation_energy_with_its_atom_put_in_its_element_eV": 1.81, "the_same_with_no_atom_moved_eV": 1.91, "element_as": "trigonal Te (space group P3_121)", "change_of_net_moment_muB": 0.0}, "structure": {"cell": {"a": 4.415, "c": 105.605}, "sites": [["Bi", "6c", 0, 0, 0.1176], ["Bi", "6c", 0, 0, 0.1745], ["Bi", "6c", 0, 0, 0.3526], ["Bi", "6c", 0, 0, 0.4126], ["Te", "3a", 0, 0, 0], ["Te", "6c", 0, 0, 0.0632], ["Te", "6c", 0, 0, 0.2348], ["Te", "6c", 0, 0, 0.298], ["Te", "6c", 0, 0, 0.4672]], "relaxed_in": "r²SCAN+rVV10", "starting_structure": "a calculated one from the Materials Project"}, "ground_state": {"method": "r²SCAN+rVV10", "program": "dft", "energy_above_hull_meV_per_atom": 1, "magnetic_order": "none"}, "notes_on_the_results": {"notes": ["Of the sites that DFT relaxed, the cheapest is Te2.", "Relaxing moves the nearest atoms: 3 Bi by 0.13 Å inwards on average.", "A learned potential (PET-OMat) gave DFT its first guesses, and found no other low minimum by pushing the atoms around this vacancy. Also relaxed: Te4, 0.03 eV higher (its largest move is Bi's 0.39 Å); Te5, 0.08 eV higher (its largest move is Bi's 0.46 Å); Te3, 0.27 eV higher (its largest move is Bi's 0.36 Å); Te1, 0.37 eV higher.", "The remaining notes are on the crystal's structure and ground state.", "The ground state's bands, in r²SCAN+rVV10, touch or overlap only slightly, and that functional can close a real gap.", "Spin–orbit coupling takes the ground state's density of states at the Fermi level from 0.01 to 0.07 per eV per atom."]}, "run_times": {"this_property": ["The learned potential PET-OMat, relaxations of a supercell with a vacancy (135 atoms, 5 defect positions): 1.8 min on 16 vCPUs (Intel Xeon).", "r²SCAN+rVV10 relaxation in a fixed cell, 9 runs (4 k-points): from 48 min (135 atoms, 6 steps) to 2.9 h (135 atoms, 12 steps) on 16 vCPUs, summing to 14 h.", "r²SCAN+rVV10 single point, 19 runs (135 atoms): from 8.2 min (4 k-points, spin-polarised) to 30 min (15 k-points) on 32 vCPUs, summing to 5.9 h.", "r²SCAN+rVV10 single point, 6 runs: from 50 s (17 atoms, 120 k-points) to 15 min (135 atoms, 4 k-points) on 16 vCPUs, summing to 65 min.", "r²SCAN+rVV10 single point (17 atoms, 32 k-points): 50 s on 4 vCPUs (Intel Xeon).", "Together these used 424 vCPU-hours.", "Its runs, timed or not, include those on the perfect crystal, but not any shared ones behind its element's energy."]}}